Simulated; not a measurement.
{"formula": "Hf5Sb", "space_group": "C2/m", "property": "orbital make-up of the electronic states", "method": {"name": "r²SCAN, with Löwdin's projections of the states", "program": "our DFT code", "known_error": "In our tests on 61 crystals, our DFT code and VASP agreed within 0.05 eV on a centre and 1 point on a share nine times in ten, but another choice of orbitals often changes a share by 10 to 60% of itself, and typically moves a centre by 0.1 eV, or by 0.3 for an early metal's d and 0.7 for a metal's p."}, "notes": ["Our DFT code projects the states on free atoms' orbitals, made orthogonal by Löwdin's method, and our own script averages over energy, so counts and shares are approximate.", "A shell's centre is the mean energy of the middle 80% of its filled states, over all its element's atoms, and its marks are the means around their 10% and 90% points. Its count includes its share of the bonds, so a formally empty shell has one too.", "Energies are from the Fermi level, and states are counted down to −17 eV. A shell may have gaps between its marks, so its centre is a mean and needn't be a level. Weight in a distant band can pull a mark far out, and the centre too.", "Densities of states are of both spins, and are converged to about 5%, except beside narrow peaks and in dips. Those at the Fermi level are averaged over about 0.1 eV, so beside a steep edge they take in its tail.", "The rest of the states lies in shells that aren't named, such as most elements' outer s, or in no orbital, as between the atoms. Most metals' empty p shells aren't projected on, so their neighbours' counts and shares take in part of that weight.", "These states are calculated without spin–orbit coupling, which would split Hf 5d and Sb 5p."], "structure": {"cell": {"a": 10.386, "b": 4.075, "c": 6.546, "beta": 108.1}, "sites": [["Hf", "2a", 0, 0, 0], ["Hf", "4i", 0.3311, 0, 0.1603], ["Hf", "4i", 0.3311, 0, 0.668], ["Sb", "2c", 0, 0, 0.5]], "relaxed_in": "r²SCAN", "starting_structure": "a calculated one from the Alexandria database"}, "values": {"filled_shells": {"Hf 5d": {"electrons_per_atom": 3.1, "centre_eV": -1.65, "lower_mark_eV": -4.2, "upper_mark_eV": -0.3}, "Sb 5s": {"electrons_per_atom": 1.4, "centre_eV": -10.55, "lower_mark_eV": -11.0, "upper_mark_eV": -7.6}, "Sb 5p": {"electrons_per_atom": 3.6, "centre_eV": -3.96, "lower_mark_eV": -5.8, "upper_mark_eV": -1.4}}, "states_at_the_fermi_level_per_eV_per_atom": 0.75, "mean_states_per_eV_per_atom_in_ranges_from_the_fermi_level": {"−1.5 to 0 eV": 1.03, "−0.3 to 0 eV": 0.98, "0 to 0.3 eV": 0.78, "0 to 1.5 eV": 0.83}, "shares_at_the_fermi_level_percent": {"Hf 5d": 85, "Sb 5p": 3, "the rest": 12}, "states_at_the_fermi_level_per_eV_per_atom_of_its_element": {"Hf 5d": 0.76, "Sb 5s": 0.014, "Sb 5p": 0.15}}, "ground_state": {"method": "r²SCAN", "program": "our DFT code", "energy_above_hull_meV_per_atom": 75, "magnetic_order": "none"}, "notes_on_the_results": {"notes": ["Within 1.5 eV of the Fermi level the density of states, per eV and atom and averaged over about 0.1 eV, is highest (1.28) at −0.70 eV. It stays above half of that from −1.83 to +1.38 eV, which reaches beyond those 1.5 eV. Within 1.5 eV of the Fermi level it is lowest (0.60) at +1.45 eV."]}, "run_times": {"this_property": ["Our DFT code, r²SCAN single point with density of states (6 atoms, 600 k-points, 3,179-point k-mesh for the density of states): 45 s on 16 vCPUs (AMD EPYC)."]}}